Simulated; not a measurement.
{"formula": "HfFeB4", "space_group": "Cmmm", "property": "magnetic ground state among collinear orders", "method": {"name": "r²SCAN", "program": "dft", "known_error": "On metals of V to Ni other than oxides and halides in our tests, it told rightly whether a magnet has a net moment or is an antiferromagnet in 82 of 96, made strong magnets' net moments 14% too large on average, and gave moments to 13 of 22 that have no magnetic order. Its competing phases and elements may have used any of our builds. Put on one zero, their energies agreed within 0.13 meV per atom in nine of ten, but about one magnetic run in fifty ended in another state."}, "notes": ["The moments are spins alone, and a site's is that within a sphere whose radius is about 0.4 of its atom's shortest bond.", "The values with spin–orbit coupling rest on a further run, with no atom moved and the spins started along c. All the others leave it out.", "r²SCAN puts the magnetic metals Cr, Fe and Co too low in energy beside many of their compounds, so one that has been made can seem unstable, most of all where that element is among its competing phases.", "Plain r²SCAN's moments in the antiferromagnetic metals that we tested were about right where the measured ones are large, but 1 to 2 μB too high where those are about 2 μB or less. Plain r²SCAN also gives moments, small or large, to many metals that have no magnetic order."], "caution": "Some of these results are doubtful; see the notes after them.", "values": {"magnetic_order": "antiferromagnetic", "kind_of_order_is_decided_in_this_method": true, "net_moment_μB_per_formula_unit": 0.0, "site_moments_μB": {"Fe": [1.07, -1.07]}, "with_spin_orbit": {"sizes_of_spin_moments_μB": {"Fe": 1.06}}, "without_it_on_the_same_k_points": {"sizes_of_spin_moments_μB": {"Fe": 1.07}}, "list_of_orders": [{"order": "the ground state's order (spins opposed in all of the Fe–Fe pairs at 3.22 Å and half at 4.61 Å)", "energy_meV_per_magnetic_atom": -12.1}, {"order": "spins opposed in none of the Fe–Fe pairs at 3.22 Å and all at 4.61 Å (0.2 μB on Fe)", "energy_meV_per_magnetic_atom": -0.2}, {"order": "parallel spins (0.3 μB on Fe)", "energy_meV_per_magnetic_atom": 0}, {"order": "no moments", "energy_meV_per_magnetic_atom": 0.0}]}, "structure": {"cell": {"a": 7.072, "b": 9.02, "c": 3.241}, "sites": [["Hf", "4i", 0, 0.1984, 0], ["Fe", "4g", 0.3203, 0, 0], ["B", "4h", 0.1217, 0, 0.5], ["B", "4j", 0, 0.4068, 0.5], ["B", "8q", 0.2239, 0.3419, 0.5]], "relaxed_in": "r²SCAN", "starting_structure": "a calculated one, made by putting other elements into a structure from the Materials Project or the Crystallography Open Database and relaxing it with the learned potential PET-OMat"}, "ground_state": {"method": "r²SCAN", "program": "dft", "energy_above_hull_meV_per_atom": 15}, "notes_on_the_results": {"notes": ["By their coarse meshes of k-points, the list's energies can be several meV off.", "Spins are parallel out to 2.54 Å, and opposed in all of the Fe–Fe pairs at 3.24 Å and in all at 4.12 Å. The spins form (111) layers 1.0 to 1.8 Å apart, two up and two down.", "This is the lowest state found from 19 collinear starts. The list's distances and energies, per Fe, are from rougher runs with fewer k-points, on the structure relaxed from parallel spins. With the two compared states relaxed and with the full k-points, this state lies 16.9 meV per Fe below parallel spins."]}}